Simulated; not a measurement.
{"formula": "InTaO4", "space_group": "P2/c", "property": "point defect", "of": {"defect": "Mg on In's site"}, "method": {"name": "DD-RSH-CAM supercell at one k-point, with the atoms held where r²SCAN left them after a search in PBEsol, and corrected for its size", "program": "VASP 6.6.1, with our DFT code for the band gap and the permittivities, and pydefect 0.10.1 for the correction", "known_error": "Four deep acceptors' levels were 0.4 to 1.2 eV deeper than measured."}, "notes": ["Charges from +1 to −1 were calculated, in a supercell of 96 atoms whose images lie 11.3 Å apart. There, at one mean-value k-point, away from Γ, VASP relaxed seven defect structures with PBEsol, and then, with r²SCAN, the best at each charge that the defect held. A relaxation stops, often at its first step in the second functional, once it is predicted to gain under 4 meV more in the first or 8 meV in the second, and that gain is counted. One that runs out of steps may have up to 50 meV left. The size correction (after Kumagai and Oba) uses a static permittivity of 15 to 21 by axis.", "VASP then ran DD-RSH-CAM on four of the defect's structures and on the perfect cell, with the atoms held. Those are the states that were stable in r²SCAN or might become so, and the hybrid hasn't tested any other charge. The valence-band top is the perfect cell's highest level, moved by r²SCAN's step from its k-point to the true top, and the gap of 6.5 eV is DD-RSH-CAM's by our DFT code. These values leave out spin–orbit coupling, which hardly changes the ground state's gap. DD-RSH-CAM's share of exact exchange falls from 100% at short range to 22% at long range, which is the inverse of the crystal's electronic permittivity, and is half way between at 0.3 Å. Where a band edge is made of d levels whose shell isn't full, DD-RSH-CAM's gap can be far too wide: by 1 to 3 eV in the monoxides from MnO to NiO (Liu et al., 2020, J. Phys.: Condens. Matter 32, 015502). In our tests it is 0.7 eV too wide in TiO₂, whose shell is empty, and in LiCoO₂, whose cobalt has no moment, it is 6.5 eV where HSE06 gives 4.2.", "This Mg has no valence electron left to give once the defect's charge is −1, so at +1 the further holes are on the host's atoms, some of which may have formed a new bond. Only the nearest neighbours are listed, so longer bonds may be left out.", "The remaining notes are on the crystal's structure and ground state.", "In a wide-gap oxide of Ti, V, Nb, Ta, Mo or W, the gap in r²SCAN is typically 0 to 15% below the measured edge of absorption, by our tests."], "caution": "Some of these results are doubtful; see the notes after them.", "values": {"host_band_gap_eV": 6.51, "stable_charges": [1, 0, -1], "further_charges_may_be_stable": true, "transition_levels": [{"charges": "+1/0", "above_valence_band_eV": 1.03, "below_conduction_band_eV": 5.48}, {"charges": "0/-1", "above_valence_band_eV": 1.9, "below_conduction_band_eV": 4.6}]}, "structure": {"cell": {"a": 4.842, "b": 5.799, "c": 5.168, "beta": 91.31}, "sites": [["In", "2e", 0, 0.1771, 0.25], ["Ta", "2f", 0.5, 0.6732, 0.25], ["O", "4g", 0.2404, 0.1202, 0.5993], ["O", "4g", 0.2856, 0.397, 0.0633]], "relaxed_in": "r²SCAN", "starting_structure": "a measured one from the Crystallography Open Database"}, "ground_state": {"method": "r²SCAN", "program": "our DFT code", "energy_above_hull_meV_per_atom": 0, "magnetic_order": "none"}, "notes_on_the_results": {"notes": ["As the Fermi level rises through the gap, the defect's charge goes from +1 to 0, then −1. (+1/0) lies 1.03 eV above the valence-band top and 5.48 eV below the conduction-band bottom. (0/−1) lies 1.90 eV above the valence-band top and 4.60 eV below the conduction-band bottom.", "Counting from the valence-band top, the study from r²SCAN's energies, in HSE06's gap of 5.3 eV, has (0/−1) at 1.04 eV. That puts (0/−1) 4.26 eV below HSE06's conduction-band bottom. That study's energy at a charge of 0 isn't plain r²SCAN's, whose self-interaction tends to spread a carrier. The trapped hole's energy is taken from its orbital, as calculated in the same structure without that carrier.", "At a charge of −1, it has 6 O at 2.09 to 2.17 Å, where In had 6 O at 2.13 to 2.23 Å. At a charge of 0, with one unpaired electron and 80% of the atoms' spin on one O, it has 6 O at 2.08 to 2.17 Å, where In had 6 O at 2.13 to 2.23 Å. At a charge of +1, it has 5 O at 1.99 to 2.14 Å, where In had 6 O at 2.13 to 2.23 Å, and lies 0.3 Å off the site.", "At a charge of +1, DD-RSH-CAM leaves a force of 1.4 eV/Å, net of any in the perfect cell, on an atom, so that state might gain up to some tenths of an eV by relaxing. With self-interaction taken out, the study in r²SCAN traps a hole 1.04 eV from the valence-band top, at a charge of 0. Methods can differ by half an eV or more on such a carrier, even on one structure.", "No starting structure put a second hole into the first one's distortion, so a state with two may lie lower than any here, which would deepen its level or add one.", "In the study in r²SCAN, the last hole at a charge of +1 is bound hardly more deeply, if at all, than one that traps itself in the perfect crystal, which gains 0.60 eV with its self-interaction avoided. So it may belong or pass to the host, and that charge may not be stable."]}, "run_times": {"this_property": ["Our DFT code, r²SCAN DFPT permittivity and Born charges with their ground state (12 atoms, 72 k-points, further k-points of its own for the field's response): 11 s on 16 vCPUs (Intel Xeon).", "Our DFT code, RPA@r²SCAN dielectric matrix at one q-point with its ground state (12 atoms, 4 k-points, 1,302 empty bands, 150 eV screening cutoff): 17 s on 16 vCPUs (AMD EPYC).", "Our DFT code, DD-RSH-CAM single point (12 atoms, 36 k-points): 28 s on 16 vCPUs (AMD EPYC).", "Our DFT code, DD-RSH-CAM's screened stand-in single point with band energies (12 atoms, 36 k-points, bands at 8 k-points): 66 s on 16 vCPUs (AMD EPYC).", "Our DFT code, r²SCAN single point (12 atoms, 72 k-points): 6 s on 4 vCPUs (AMD EPYC 9R45).", "Our DFT code, HSE06 single point with band energies (12 atoms, 36 k-points, bands at 8 k-points): 49 s on 16 vCPUs (AMD EPYC).", "Our DFT code, r²SCAN single point with band energies (12 atoms, 128 k-points, bands at 4 k-points): 11 s on 4 vCPUs (AMD EPYC).", "Our DFT code, r²SCAN DFPT Γ-point phonons, permittivity and Born charges with their ground state (12 atoms, 72 k-points, further k-points of its own for the field's response): 18 s on 16 vCPUs (AMD EPYC).", "pydefect, finite-size charge corrections, 15 runs: 2 to 3 s each on 4 vCPUs (AMD EPYC), summing to 36 s.", "Its runs, timed or not, include those on the perfect crystal, and the semilocal search for the defect's structures."]}}